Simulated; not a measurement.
{"formula": "Pr2Fe2O3S2", "space_group": "I4/mmm", "property": "electronic permittivity and Born charges", "method": {"name": "HSE06 perturbation theory, with the ions held, on the structure from r²SCAN, in its magnetic order and averaged over that order's domains", "program": "our DFT code", "known_error": "In our tests of HSE06 on 15 magnetic insulators, beside four in which it gave no value or didn't finish, the electronic permittivity was typically 6% from the measured one, and no crystal's mean error was much over 10%, except in two compounds of Eu, whose values were 20 and 51% too high, but no tested crystal had 4f in the core."}, "notes": ["The indices and the reflectance, at normal incidence, hold well below the gap and above the vibrations, and the polarisability is by Clausius and Mossotti's relation. A single permittivity is a mean over directions, and the single index and the reflectance follow from the mean electronic permittivity. The principal indices are listed lowest first, and the birefringence is their spread.", "Tensors have x along a and y in the plane of a and b, and a Born tensor is that of the atom at its site's listed position, with a row for each direction of the field. An element's sites are numbered in the structure's order.", "The structure's stability wasn't tested in HSE06.", "The remaining notes are on the crystal's structure and ground state.", "Pr is calculated as trivalent, with its 4f electrons held in the core, so their moment and levels are left out. Its PAW file is pslibrary's, regenerated with an added f projector that was set by agreement with VASP.", "Pr's filled 4f level can really lie above the anions' bands, and narrow the gap greatly.", "r²SCAN can choose the wrong magnetic order, or give one to a crystal that really has none.", "r²SCAN puts the magnetic metals Cr, Fe and Co too low in energy beside many of their compounds, so this crystal's energy above the hull may be too high."], "caution": "Some of these results are doubtful; see the notes after them.", "structure": {"cell": {"a": 4.009, "c": 17.925}, "sites": [["Pr", "4e", 0, 0, 0.1815], ["Fe", "4c", 0, 0.5, 0], ["O", "2a", 0, 0, 0], ["O", "4d", 0, 0.5, 0.25], ["S", "4e", 0, 0, 0.4069]], "relaxed_in": "r²SCAN", "starting_structure": "a calculated one from the Materials Project"}, "values": {"electronic_permittivity": 5.58, "refractive_index": 2.36, "principal_refractive_indices": [2.261, 2.411, 2.411], "birefringence": 0.15, "reflectance_below_the_gap": 0.164, "electronic_polarisability_Å3_per_formula_unit": 20.8, "electronic_permittivity_tensor": [[5.81, 0, 0], [0, 5.81, 0], [0, 0, 5.11]], "born_charges_e": [{"site": "Pr", "mean": 4.29, "tensor": [[4.35, 0, 0], [0, 4.35, 0], [0, 0, 4.19]]}, {"site": "Fe", "mean": 2.2, "tensor": [[2.66, 0, 0], [0, 2.61, 0], [0, 0, 1.34]]}, {"site": "O1", "mean": -2.75, "tensor": [[-3.41, 0, 0], [0, -3.41, 0], [0, 0, -1.42]]}, {"site": "O2", "mean": -2.91, "tensor": [[-2.92, 0, 0], [0, -2.92, 0], [0, 0, -2.89]]}, {"site": "S", "mean": -2.21, "tensor": [[-2.35, 0, 0], [0, -2.35, 0], [0, 0, -1.92]]}]}, "ground_state": {"method": "r²SCAN", "program": "our DFT code", "energy_above_hull_meV_per_atom": 55, "magnetic_order_without_4f_moments": "antiferromagnetic"}, "notes_on_the_results": {"notes": ["Where the gap without exact exchange is narrow or closed, as it is here, HSE06's electronic permittivity can be far off.", "The remaining notes are on the crystal's structure and ground state.", "Without a U, the gap in r²SCAN of a compound with moments on an open d shell can be several times too narrow."]}, "run_times": {"this_property": ["Our DFT code, HSE06 single point (36 atoms, 18 k-points, spin-polarised): 29 min on 16 vCPUs (Intel Xeon).", "Our DFT code, HSE06 DFPT permittivity and Born charges with their ground state (36 atoms, 18 k-points, spin-polarised): 59 min on 32 vCPUs (Intel Xeon).", "Together these used 39 vCPU-hours."]}}